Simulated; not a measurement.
{"formula": "La2NiIr4P3", "space_group": "P-4m2", "property": "plasma frequency and Fermi velocity", "method": {"name": "r²SCAN", "program": "The DFT code and BoltzTraP2 26.3.1", "known_error": "In our tests on 28 metals, its plasma frequencies missed the measured ones by 13% in the median and were mostly too high, most of all in the magnets Fe and FeSn, at 1.7 and 2.6 times the measured."}, "notes": ["BoltzTraP2 interpolated the bands from 126 irreducible k-points. The sums over the Fermi surface are at 300 K, without spin–orbit coupling. The plasma frequency is Drude's, unscreened. All electrons are taken to have one mean free path λ, which isn't calculated. Correlations that make electrons heavier are left out.", "These are the figures of the magnetic order that is given, and can change much with that order."], "caution": "The crystal's structure or ground state is in some doubt; see the notes after the results.", "structure": {"cell": {"a": 4.145, "c": 9.822}, "sites": [["La", "2g", 0, 0.5, 0.2412], ["Ni", "1a", 0, 0, 0], ["Ir", "1c", 0.5, 0.5, 0.5], ["Ir", "1d", 0, 0, 0.5], ["Ir", "2g", 0, 0.5, 0.8742], ["P", "1b", 0.5, 0.5, 0], ["P", "2g", 0, 0.5, 0.6373]], "relaxed_in": "r²SCAN", "starting_structure": "a calculated one from the Alexandria database"}, "values": {"plasma_frequency_eV": 2.24, "rms_fermi_velocity_1e5_m_per_s": 2.96, "resistivity_times_mean_free_path_1e-16_ohm_m2": 32.3, "lowest_plasma_frequency_eV": 1.48, "highest_plasma_frequency_eV": 2.53, "resistivity_times_mean_free_path_along_best_axis_1e-16_ohm_m2": 26.2, "resistivity_times_mean_free_path_along_worst_axis_1e-16_ohm_m2": 60.0, "spin_polarisation_of_current_percent": 43}, "ground_state": {"method": "r²SCAN", "program": "dft", "energy_above_hull_meV_per_atom": 52, "magnetic_order": "ferromagnetic", "kind_of_order_is_decided_in_this_method": false}, "notes_on_the_results": {"notes": ["The plasma frequency is 2.53 eV in the ab plane and 1.48 along c, with a root mean square of 2.24.", "The resistivity times λ is 26.2 × 10⁻¹⁶ Ω m² in the ab plane and 60.0 along c, with a harmonic mean of 32.3.", "The mean plasma frequency is 1.89 eV for the majority spin and 1.19 eV for the minority spin, which add in squares. In these sums the two spins have 0.15 and 0.22 states per eV and atom, with root-mean-square velocities of 3.91 and 2.06 × 10⁵ m/s. With one relaxation time, the current's spin polarisation is 43%, in favour of the majority spin.", "The remaining notes are on the crystal's structure and ground state.", "The magnetic order is undecided, since the lowest states are too close to rank with confidence. DFT often gives a metal weak moments that the real one lacks, so this one's may not be real."]}, "run_times": {"this_property": ["r²SCAN single point with band energies, 3 runs (10 atoms, 576 k-points, spin-polarised): from 22 s (bands at 56 k-points) to 65 s (bands at 320 k-points) on 16 vCPUs (AMD EPYC), summing to 2.0 min.", "BoltzTraP2, band interpolation and Boltzmann transport, 2 runs (10 atoms, 12 bands): 3 s (56 irreducible k-points) and 3 s (126 irreducible k-points) on 4 vCPUs (AMD EPYC).", "Together these used 32 vCPU-minutes."]}}